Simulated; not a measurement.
{"material": "amorphous Al₂Hf₂O₇ on monolayer MoS₂", "family": "amorphous insulators on monolayer channels", "design": {"channel": "MoS2", "host": "Hf", "guest": "Al", "share": 0.5, "nitrogen": 0}, "what": "one periodic stack of amorphous Al₂Hf₂O₇ and monolayer MoS₂, with two interfaces", "formula": "Al22Hf22Mo12H8O81S24", "method": "A stack is periodic, with one perfect trigonal prismatic sheet of 12 formula units between the two faces of a film of the insulator. The film was melted and quenched alone by the learned potential PET-MAD, with every mass set to 25 u, and four hydrogens on each face, which extra anions balance (two H₂O in an oxide). Restraints kept it within 21 Å, the anions apart, and each hydrogen on an anion near its face. That potential, with D3's dispersion, laid the sheet on the film and set the stack's height. Then r²SCAN+rVV10 relaxed its atoms for up to about eight steps at Γ, and r²SCAN at one other k-point lined up the sheet and the film's middle by the potentials at their atoms. The insulator's edges are medians over 6 cells of the glass alone, which PET-MAD quenched and r²SCAN relaxed. They are from PBE0 with 1/ε∞ of exact exchange, in one snapshot of PET-MAD's zero-point and 300 K vibrations. The sheet is cut from the 2H crystal, as r²SCAN+rVV10 relaxes that. Its edges are the free sheet's in HSE06, each moved as spin–orbit coupling moves r²SCAN's. The code is our DFT code, but for the crystal, the spin–orbit shifts and the glass's ε∞, which are VASP's.", "check_against_measurements": {"summary": "This method failed its check, against 20 barriers for holes by photoemission on MoS₂ and WS₂ of one or more layers. A change of insulator was 1.31 eV off (root mean square), where 0.5 was allowed and predicting no change gives 1.28. The values were 1.0 eV off, and the worst, one each of TiO₂ and ZnO, 2.5 eV. Three changes of channel on silica were 0.95 eV off, against 0.57. Six conduction edges by internal photoemission were from 0.4 eV too low to 1.4 eV too high. These figures are from before hydrogen was tethered to the anions in the melt. The channel's gap, which the barrier for electrons subtracts, is unchecked, as are the density, the permittivity and the bonds.", "properties": {}}, "caveats": ["The barriers rest on the dipoles of the film's faces, which the potential and the assumed amount of hydrogen set, and the standard errors leave that out. The potential feels no long-range field, and nothing keeps a film unpolarised. So a stack's barriers are for the film's middle, between faces whose own can differ by 2 eV. An insulator that is grown on a sheet may meet it quite differently, and its screening of the sheet's gap isn't included.", "A stack has a gap if r²SCAN gives it over 0.3 eV at its one k-point. The others are averaged in, and the mean is unsound if they are the majority.", "By our own rule, a cell is partly crystallised if its cations' strongest Bragg peak is over half a perfect crystal's. Glassy ones have 0.15 to 0.4 of it, and some lie between.", "The hybrid's gaps of these glasses can miss those of real films by about 2 eV either way. Silica's is 9.9 eV against a measured 8.9 (Afanas'ev and Stesmans, 2000).", "The quick quench leaves defects in some films, such as molecules of water, or silicon with under four anions."], "against_photoemission": "This very pair wasn't compared. In the check's Al₀.₅₇Hf₀.₄₃O₁.₇₂ on multilayer MoS₂, the barrier for holes is 0.18 eV below one group's measured value. This design may miss by another amount.", "this_stack": {"electron_barrier_ev": 2.801, "hole_barrier_ev": 1.753, "r2scan_gap_at_one_k_point_ev": 2.08}, "mean_of_all_stacks": {"electron_barrier_ev": 2.344, "hole_barrier_ev": 2.21, "percent_with_a_gap": 100.0}, "partly_crystallised": false, "strongest_bragg_peak_of_the_cations": 0.198, "closest_pair_across_without_hydrogen": {"atoms": "S–O", "angstrom": 2.93}, "hydrogens_on_no_anion": 0, "oxygens_with_two_or_more_hydrogens": 0, "quench_ps": 13.8, "structure_from_learned_potential": {"lattice_angstrom": [[11.0, 0.0, 0.0], [-5.5, 9.526, 0.0], [0.0, 0.0, 24.706]], "sites_fractional": [["Mo", 0.1379, 0.6395, 0.0627], ["S", 0.8042, 0.3059, 0.0003], ["S", 0.8051, 0.3064, 0.1262], ["Mo", 0.3045, 0.9727, 0.0626], ["S", 0.9715, 0.6401, 0.0], ["S", 0.9725, 0.6408, 0.1261], ["Mo", 0.1369, 0.1395, 0.0622], ["S", 0.8055, 0.8079, 0.0001], ["S", 0.8049, 0.8075, 0.1257], ["Mo", 0.3043, 0.473, 0.0624], ["S", 0.9701, 0.1397, 0.9997], ["S", 0.9718, 0.1404, 0.1257], ["Mo", 0.4718, 0.8065, 0.0629], ["S", 0.1372, 0.473, 0.9996], ["S", 0.1374, 0.4727, 0.1254], ["Mo", 0.4682, 0.3035, 0.0627], ["S", 0.1381, 0.9728, 0.9996], ["S", 0.1389, 0.975, 0.1254], ["Mo", 0.6379, 0.6406, 0.0627], ["S", 0.3039, 0.306, 0.9992], ["S", 0.302, 0.3056, 0.1252], ["Mo", 0.8046, 0.9742, 0.063], ["S", 0.472, 0.6406, 0.9997], ["S", 0.4717, 0.6395, 0.1256], ["Mo", 0.6375, 0.1391, 0.0632], ["S", 0.305, 0.8061, 0.0], ["S", 0.3043, 0.8059, 0.1255], ["Mo", 0.8064, 0.4729, 0.0633], ["S", 0.4713, 0.1386, 0.9998], ["S", 0.4697, 0.1391, 0.1259], ["Mo", 0.9721, 0.807, 0.063], ["S", 0.6384, 0.4712, 0.0014], ["S", 0.6361, 0.4707, 0.1245], ["Mo", 0.9708, 0.3059, 0.0628], ["S", 0.6381, 0.9736, 0.0001], ["S", 0.6379, 0.9732, 0.1261], ["Hf", 0.7388, 0.5166, 0.6284], ["O", 0.944, 0.8142, 0.4432], ["O", 0.2201, 0.8499, 0.4388], ["O", 0.063, 0.6246, 0.2849], ["O", 0.8143, 0.667, 0.6909], ["O", 0.4276, 0.1719, 0.4375], ["O", 0.7075, 0.8586, 0.6465], ["Al", 0.656, 0.8949, 0.4589], ["Al", 0.1255, 0.8404, 0.6169], ["O", 0.1827, 0.1024, 0.4163], ["Al", 0.9398, 0.4651, 0.3343], ["Al", 0.984, 0.5255, 0.5626], ["Al", 0.3318, 0.776, 0.4217], ["O", 0.3268, 0.3937, 0.46], ["O", 0.7583, 0.5897, 0.2329], ["O", 0.2052, 0.046, 0.6259], ["O", 0.6983, 0.3903, 0.6917], ["O", 0.3021, 0.0631, 0.3224], ["O", 0.5998, 0.094, 0.5913], ["Al", 0.0553, 0.764, 0.4065], ["Hf", 0.8489, 0.1551, 0.3606], ["O", 0.6987, 0.0175, 0.5122], ["O", 0.3717, 0.8304, 0.3527], ["O", 0.533, 0.263, 0.3428], ["Hf", 0.5906, 0.8536, 0.7848], ["O", 0.6562, 0.5818, 0.8874], ["O", 0.2923, 0.8534, 0.623], ["O", 0.1138, 0.5799, 0.8406], ["Hf", 0.0388, 0.0927, 0.5879], ["O", 0.6895, 0.2694, 0.4949], ["Hf", 0.7846, 0.2102, 0.5496], ["O", 0.8061, 0.4013, 0.8562], ["Al", 0.1635, 0.2311, 0.4534], ["O", 0.5478, 0.6708, 0.742], ["O", 0.4828, 0.8032, 0.571], ["O", 0.8583, 0.6088, 0.7909], ["O", 0.9449, 0.3159, 0.3121], ["O", 0.7992, 0.489, 0.3152], ["Hf", 0.0303, 0.4608, 0.4492], ["Hf", 0.3276, 0.413, 0.276], ["O", 0.0282, 0.5993, 0.3881], ["O", 0.3113, 0.3334, 0.3581], ["O", 0.4984, 0.3152, 0.6022], ["Hf", 0.4945, 0.0447, 0.3196], ["O", 0.7869, 0.9584, 0.411], ["O", 0.039, 0.8488, 0.3489], ["Hf", 0.9123, 0.7431, 0.5212], ["Al", 0.3506, 0.1972, 0.3753], ["Al", 0.4062, 0.4993, 0.7512], ["O", 0.9782, 0.5982, 0.4974], ["O", 0.8257, 0.3903, 0.6008], ["Hf", 0.2476, 0.021, 0.483], ["O", 0.2435, 0.1146, 0.7493], ["Al", 0.9628, 0.6961, 0.7298], ["O", 0.6355, 0.1117, 0.3832], ["O", 0.1138, 0.8793, 0.5435], ["O", 0.2592, 0.5011, 0.7698], ["Hf", 0.4298, 0.1032, 0.6138], ["O", 0.2735, 0.5356, 0.3358], ["O", 0.4804, 0.8661, 0.4626], ["O", 0.9613, 0.0448, 0.3385], ["O", 0.3951, 0.38, 0.6988], ["O", 0.018, 0.3892, 0.6737], ["O", 0.5055, 0.6129, 0.4077], ["O", 0.0801, 0.8448, 0.6914], ["O", 0.9769, 0.3749, 0.5235], ["O", 0.3137, 0.5702, 0.2365], ["O", 0.3916, 0.7962, 0.7779], ["Al", 0.6926, 0.7313, 0.6973], ["O", 0.5395, 0.5093, 0.3102], ["O", 0.8971, 0.1466, 0.5961], ["O", 0.7156, 0.5888, 0.546], ["O", 0.6882, 0.0305, 0.3028], ["O", 0.0483, 0.2845, 0.4266], ["O", 0.8744, 0.8817, 0.5645], ["O", 0.6075, 0.7964, 0.8559], ["Hf", 0.6742, 0.4766, 0.8278], ["O", 0.1545, 0.5769, 0.5864], ["Hf", 0.6432, 0.2858, 0.4213], ["O", 0.4474, 0.3632, 0.2284], ["O", 0.8553, 0.3483, 0.4008], ["Hf", 0.5345, 0.5345, 0.4805], ["Al", 0.8934, 0.8904, 0.3828], ["Hf", 0.922, 0.703, 0.2883], ["O", 0.6446, 0.4824, 0.4242], ["Al", 0.1366, 0.0256, 0.6957], ["Al", 0.3186, 0.4861, 0.3976], ["Hf", 0.4425, 0.2448, 0.7417], ["O", 0.0699, 0.6234, 0.749], ["O", 0.1894, 0.3122, 0.6061], ["Al", 0.9492, 0.5067, 0.8043], ["O", 0.1721, 0.2211, 0.2588], ["Al", 0.8233, 0.006, 0.6865], ["O", 0.6554, 0.7498, 0.4908], ["Hf", 0.821, 0.2996, 0.6874], ["O", 0.3942, 0.0215, 0.5306], ["O", 0.8639, 0.34, 0.7684], ["O", 0.4605, 0.551, 0.5524], ["Hf", 0.6448, 0.7516, 0.5761], ["O", 0.6871, 0.0677, 0.8274], ["Al", 0.3249, 0.7144, 0.6089], ["Hf", 0.6058, 0.3904, 0.2718], ["O", 0.7449, 0.1028, 0.7036], ["Al", 0.154, 0.4449, 0.6305], ["Al", 0.7278, 0.2431, 0.8157], ["Al", 0.6276, 0.5863, 0.369], ["Al", 0.5157, 0.9561, 0.5317], ["O", 0.0099, 0.8793, 0.2457], ["Al", 0.2308, 0.6393, 0.7781], ["O", 0.7823, 0.731, 0.3462], ["O", 0.2443, 0.5892, 0.4363], ["Hf", 0.4013, 0.4265, 0.619], ["O", 0.4945, 0.4313, 0.7919], ["O", 0.6038, 0.6002, 0.6387], ["O", 0.7747, 0.889, 0.7431], ["O", 0.3987, 0.8864, 0.2556], ["O", 0.0005, 0.0543, 0.673], ["Hf", 0.2696, 0.6783, 0.2877], ["Hf", 0.1154, 0.0427, 0.2939], ["O", 0.9587, 0.6628, 0.601], ["O", 0.5854, 0.1887, 0.2535], ["O", 0.3319, 0.5757, 0.6466], ["O", 0.1454, 0.135, 0.5148], ["O", 0.4666, 0.1231, 0.6904], ["O", 0.579, 0.2575, 0.8026], ["H", 0.7287, 0.6339, 0.2064], ["H", 0.6151, 0.1633, 0.221], ["H", 0.4068, 0.9055, 0.2173], ["H", 0.7097, 0.0016, 0.2692], ["H", 0.6941, 0.598, 0.9235], ["H", 0.6941, 0.0392, 0.8637], ["H", 0.6196, 0.721, 0.8706], ["H", 0.1319, 0.5395, 0.8719]]}, "structure_after_r2scan": {"lattice_angstrom": [[11.0, 0.0, 0.0], [-5.5, 9.526, 0.0], [0.0, 0.0, 24.706]], "sites_fractional": [["Mo", 0.1323, 0.5705, 0.0648], ["S", 0.7995, 0.2379, 0.0013], ["S", 0.7988, 0.2376, 0.1279], ["Mo", 0.2989, 0.9038, 0.0636], ["S", 0.9662, 0.5705, 0.0012], ["S", 0.9659, 0.5712, 0.128], ["Mo", 0.1322, 0.0707, 0.0641], ["S", 0.8001, 0.7387, 0.002], ["S", 0.8001, 0.7408, 0.1259], ["Mo", 0.2992, 0.4041, 0.0652], ["S", 0.9662, 0.0725, 0.0009], ["S", 0.9663, 0.0714, 0.1278], ["Mo", 0.466, 0.7373, 0.0646], ["S", 0.1331, 0.4044, 0.0017], ["S", 0.1323, 0.404, 0.1284], ["Mo", 0.4647, 0.2371, 0.0645], ["S", 0.1325, 0.9041, 0.0007], ["S", 0.1338, 0.9044, 0.1273], ["Mo", 0.6315, 0.5702, 0.0644], ["S", 0.299, 0.2381, 0.0013], ["S", 0.2976, 0.2356, 0.1279], ["Mo", 0.7992, 0.9068, 0.064], ["S", 0.4649, 0.5702, 0.0015], ["S", 0.4664, 0.5712, 0.1282], ["Mo", 0.6322, 0.071, 0.0643], ["S", 0.299, 0.7362, 0.0011], ["S", 0.2992, 0.7379, 0.1275], ["Mo", 0.7993, 0.4045, 0.0645], ["S", 0.466, 0.0714, 0.0009], ["S", 0.4645, 0.0697, 0.1273], ["Mo", 0.9674, 0.7377, 0.0643], ["S", 0.632, 0.4035, 0.0013], ["S", 0.6317, 0.4029, 0.1275], ["Mo", 0.9663, 0.238, 0.0647], ["S", 0.6316, 0.9046, 0.001], ["S", 0.6326, 0.905, 0.1279], ["Hf", 0.743, 0.5419, 0.6279], ["O", 0.9466, 0.8353, 0.4429], ["O", 0.2211, 0.8675, 0.4383], ["O", 0.0562, 0.6324, 0.2857], ["O", 0.817, 0.6882, 0.6917], ["O", 0.4303, 0.1824, 0.4349], ["O", 0.7127, 0.8838, 0.6469], ["Al", 0.6622, 0.917, 0.4596], ["Al", 0.1265, 0.8611, 0.617], ["O", 0.1845, 0.1212, 0.4171], ["Al", 0.9347, 0.4738, 0.3344], ["Al", 0.9849, 0.5465, 0.562], ["Al", 0.3382, 0.7994, 0.4222], ["O", 0.3432, 0.4078, 0.464], ["O", 0.7597, 0.5945, 0.2323], ["O", 0.2067, 0.0667, 0.6256], ["O", 0.6937, 0.409, 0.6906], ["O", 0.2963, 0.0752, 0.3218], ["O", 0.6032, 0.1188, 0.5907], ["Al", 0.0553, 0.7808, 0.4067], ["Hf", 0.83, 0.1544, 0.35], ["O", 0.7048, 0.033, 0.5152], ["O", 0.3706, 0.8462, 0.3523], ["O", 0.5262, 0.2764, 0.341], ["Hf", 0.5932, 0.8752, 0.7836], ["O", 0.6584, 0.5969, 0.8905], ["O", 0.293, 0.874, 0.6232], ["O", 0.118, 0.5996, 0.8396], ["Hf", 0.0409, 0.1147, 0.589], ["O", 0.6874, 0.2748, 0.4907], ["Hf", 0.7874, 0.2317, 0.5489], ["O", 0.8121, 0.4217, 0.8559], ["Al", 0.177, 0.2535, 0.4565], ["O", 0.5489, 0.6951, 0.7398], ["O", 0.4847, 0.827, 0.5714], ["O", 0.8618, 0.6311, 0.7916], ["O", 0.9292, 0.3231, 0.3066], ["O", 0.792, 0.4991, 0.3185], ["Hf", 0.0362, 0.4847, 0.4487], ["Hf", 0.3256, 0.4274, 0.2782], ["O", 0.024, 0.6147, 0.388], ["O", 0.3146, 0.3514, 0.3592], ["O", 0.4933, 0.3336, 0.6003], ["Hf", 0.4811, 0.0559, 0.3172], ["O", 0.7899, 0.9819, 0.4101], ["O", 0.0368, 0.8642, 0.3488], ["Hf", 0.9132, 0.7648, 0.5209], ["Al", 0.3493, 0.2126, 0.3751], ["Al", 0.4115, 0.5226, 0.7507], ["O", 0.9795, 0.6205, 0.4972], ["O", 0.8249, 0.4115, 0.5994], ["Hf", 0.2495, 0.0371, 0.4826], ["O", 0.2577, 0.1443, 0.7468], ["Al", 0.9662, 0.7195, 0.7303], ["O", 0.634, 0.1284, 0.3762], ["O", 0.1159, 0.8966, 0.5433], ["O", 0.2633, 0.5223, 0.7693], ["Hf", 0.4304, 0.1244, 0.613], ["O", 0.2645, 0.5471, 0.3384], ["O", 0.4889, 0.8934, 0.4622], ["O", 0.9528, 0.0538, 0.3348], ["O", 0.4044, 0.4078, 0.6975], ["O", 0.016, 0.4101, 0.6722], ["O", 0.5016, 0.626, 0.4088], ["O", 0.0823, 0.8681, 0.6918], ["O", 0.9774, 0.3959, 0.5224], ["O", 0.313, 0.5851, 0.2382], ["O", 0.3943, 0.8182, 0.7775], ["Al", 0.6962, 0.7538, 0.6968], ["O", 0.5395, 0.5261, 0.3089], ["O", 0.9008, 0.1708, 0.5963], ["O", 0.7191, 0.6067, 0.5457], ["O", 0.6717, 0.0276, 0.2959], ["O", 0.1007, 0.344, 0.4267], ["O", 0.8794, 0.9039, 0.5657], ["O", 0.6061, 0.8102, 0.854], ["Hf", 0.6792, 0.4976, 0.8292], ["O", 0.1554, 0.5981, 0.586], ["Hf", 0.6458, 0.3024, 0.4174], ["O", 0.4422, 0.3764, 0.2283], ["O", 0.8625, 0.3574, 0.4], ["Hf", 0.5431, 0.5555, 0.481], ["Al", 0.8918, 0.9061, 0.3824], ["Hf", 0.9164, 0.7121, 0.2901], ["O", 0.6466, 0.4973, 0.4232], ["Al", 0.1432, 0.0503, 0.6957], ["Al", 0.3048, 0.4935, 0.4019], ["Hf", 0.4574, 0.2741, 0.7384], ["O", 0.0732, 0.6461, 0.7488], ["O", 0.1925, 0.3352, 0.6058], ["Al", 0.953, 0.5285, 0.8038], ["O", 0.1704, 0.2339, 0.2599], ["Al", 0.8284, 0.0287, 0.6881], ["O", 0.667, 0.7738, 0.4904], ["Hf", 0.8193, 0.3188, 0.6862], ["O", 0.3962, 0.0405, 0.5304], ["O", 0.865, 0.364, 0.7666], ["O", 0.4685, 0.5799, 0.5521], ["Hf", 0.6482, 0.7794, 0.5757], ["O", 0.6923, 0.0897, 0.8268], ["Al", 0.3257, 0.736, 0.6086], ["Hf", 0.6018, 0.4031, 0.2705], ["O", 0.7483, 0.1242, 0.705], ["Al", 0.1552, 0.4664, 0.6304], ["Al", 0.7325, 0.2649, 0.8149], ["Al", 0.6217, 0.5991, 0.3691], ["Al", 0.521, 0.9805, 0.5318], ["O", 0.0028, 0.8859, 0.2452], ["Al", 0.2344, 0.6605, 0.7772], ["O", 0.7788, 0.7447, 0.3473], ["O", 0.2511, 0.6177, 0.4392], ["Hf", 0.4047, 0.4518, 0.6176], ["O", 0.505, 0.4592, 0.7911], ["O", 0.609, 0.6257, 0.6378], ["O", 0.7794, 0.9092, 0.7437], ["O", 0.3815, 0.8974, 0.2544], ["O", 0.0056, 0.0788, 0.674], ["Hf", 0.2638, 0.6887, 0.2893], ["Hf", 0.1097, 0.0518, 0.2921], ["O", 0.9602, 0.6836, 0.6017], ["O", 0.581, 0.2003, 0.2519], ["O", 0.3331, 0.5981, 0.6461], ["O", 0.1479, 0.1521, 0.5162], ["O", 0.4748, 0.1445, 0.6887], ["O", 0.5844, 0.2804, 0.8019], ["H", 0.7363, 0.6405, 0.2042], ["H", 0.6301, 0.1797, 0.2244], ["H", 0.3909, 0.9207, 0.2165], ["H", 0.6831, 0.9827, 0.2644], ["H", 0.7152, 0.6383, 0.9224], ["H", 0.7019, 0.0614, 0.8628], ["H", 0.6182, 0.7355, 0.8694], ["H", 0.1364, 0.5572, 0.8701]]}, "definitions": "The barrier for holes is the channel's valence edge less the insulator's, and that for electrons is the insulator's conduction edge less the channel's. By our own rule, the glass's valence edge passes over one filled level for every 20 anions, which in oxides usually puts it 0.2 to 0.7 eV under the highest, and with nitrogen can put it further. Its conduction edge passes over up to as many empty levels that are spread over fewer than ten atoms.", "run_times": ["r²SCAN and HSE06 on the channel in our DFT code, 2 runs (3 to 12 atoms): 8 to 30 s each on 16 vCPUs (AMD EPYC, Intel Xeon).", "melt, quench and vibrations of the glass with PET-MAD, 6 runs (110 atoms): 1,183 to 3,055 s each on 4 vCPUs (AMD EPYC, Intel Xeon).", "r²SCAN relaxation of the glass in our DFT code, 6 runs (110 atoms): 103 to 421 s each on 16 vCPUs (AMD EPYC, Intel Xeon).", "levels of the glass in our DFT code, once with HSE06 and twice with dielectric-dependent PBE0, 6 runs (110 atoms): 289 to 497 s each on 16 vCPUs (AMD EPYC).", "melt and quench of the film with PET-MAD, 16 runs (133 atoms): 1,150 to 2,644 s each on 4 vCPUs (AMD EPYC, Intel Xeon).", "relaxation of the sheet on the film with PET-MAD and D3, 16 runs (169 atoms): 269 to 745 s each on 4 vCPUs (AMD EPYC, Intel Xeon).", "r²SCAN+rVV10 relaxation of the stack in our DFT code, 16 runs (169 atoms): 70 to 185 s each on 16 vCPUs (AMD EPYC, Intel Xeon)."]}